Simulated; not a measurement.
{"formula": "Ag6Mo10O33", "space_group": "P-1", "property": "effective masses", "method": {"name": "r²SCAN without spin–orbit coupling or phonons, as the bare bands' conductivity masses, averaged over each edge's carriers at 300 K", "program": "The DFT code and BoltzTraP2 26.3.1"}, "notes": ["A carrier's mass is the harmonic mean over directions.", "The distance to the next band is the least at one k-point, among the states within 0.1 eV of the edge.", "Coordinates of k are in the reciprocal axes of the conventional cell.", "The remaining notes are on the crystal's structure and ground state.", "r²SCAN puts Cu's and Ag's filled d levels too high, so such a compound's gap is typically 0.8 to 1.5 eV too narrow, and can close."], "caution": "Some of these results are doubtful; see the notes after them.", "structure": {"cell": {"a": 7.527, "b": 8.18, "c": 11.269, "alpha": 83.68, "beta": 77.36, "gamma": 74.75}, "sites": [["Ag", "2i", 0.1606, 0.478, 0.2098], ["Ag", "2i", 0.347, 0.0146, 0.2474], ["Ag", "2i", 0.494, 0.4472, 0.7621], ["Mo", "2i", 0.0678, 0.7647, 0.5074], ["Mo", "2i", 0.1505, 0.2041, 0.97], ["Mo", "2i", 0.182, -0.0007, 0.6842], ["Mo", "2i", 0.2904, 0.797, 0.9836], ["Mo", "2i", 0.4348, 0.2281, 0.4922], ["O", "1a", 0, 0, 0], ["O", "2i", 0.0302, 0.0115, 0.3764], ["O", "2i", 0.0373, 0.6201, 0.6264], ["O", "2i", 0.0993, 0.1713, 0.7742], ["O", "2i", 0.1054, 0.6686, 0.0218], ["O", "2i", 0.1787, 0.2122, 0.1181], ["O", "2i", 0.1778, 0.6512, 0.3814], ["O", "2i", 0.1864, 0.1756, 0.5188], ["O", "2i", 0.215, 0.8273, 0.7879], ["O", "2i", 0.2574, 0.3539, 0.8887], ["O", "2i", 0.2937, 0.8242, 0.5303], ["O", "2i", 0.327, 0.8006, 0.1301], ["O", "2i", 0.3484, 0.0065, 0.9208], ["O", "2i", 0.3915, 0.3826, 0.5917], ["O", "2i", 0.4049, 0.3306, 0.3531], ["O", "2i", 0.4432, 0.0148, 0.6216], ["O", "2i", 0.4839, 0.6509, 0.9147]], "relaxed_in": "r²SCAN", "starting_structure": "a calculated one from the Materials Project"}, "values": {"electron_mass_mₑ": 6.2, "electron_masses_by_direction_mₑ": {"at 8° from a": 2.4, "at 7° from b": 19, "normal to the ab plane": 49}, "electron_density_of_states_mass_mₑ": 8.3, "effective_density_of_conduction_states_at_300_K_per_cm3": 6e+20, "conduction_bottom_at": "near k = (0.44, −0.2, 0.09)", "distance_to_the_next_conduction_band_eV": 0.01, "hole_mass_mₑ": 5.7, "hole_masses_by_direction_mₑ": {"at 14° from [11−1]": 2.9, "at 23° from [011]": 7.5, "at 29° from [1−10]": 24}, "hole_density_of_states_mass_mₑ": 7.1, "effective_density_of_valence_states_at_300_K_per_cm3": 4.8e+20, "valence_top_at": "zone-boundary point k = (0, 0.5, 0.5)", "distance_to_the_next_valence_band_eV": 0.01}, "ground_state": {"method": "r²SCAN", "program": "dft", "energy_above_hull_meV_per_atom": 15, "magnetic_order": "none"}, "notes_on_the_results": {"on_the_method": {"known_error": "We have no test on bands as narrow as its electrons' and holes', whose masses depend strongly on the functional, and whose real carriers often hop as small polarons."}}, "run_times": {"this_property": ["r²SCAN single point with band energies, 6 runs (49 atoms, 18 k-points): from 14 s (bands at 1 k-point) to 3.1 min (bands at 320 k-points) on 16 vCPUs (AMD EPYC), summing to 10 min.", "BoltzTraP2, band interpolation and Boltzmann transport (49 atoms, 11 bands, 564 irreducible k-points): 5 s on 4 vCPUs (Intel Xeon).", "Together these used 2.7 vCPU-hours."]}}